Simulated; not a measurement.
{"formula": "MgPt3O6", "space_group": "Cmmm", "property": "spin–orbit splittings at the band edges", "method": {"name": "r²SCAN with spin–orbit coupling", "program": "dft", "known_error": "In our tests on 11 semiconductors with no atom heavier than tellurium, r²SCAN's split-off energies were typically 5% under the measured ones (in Carrier and Wei, arXiv:cond-mat/0403409), while its gaps are usually too narrow, and its spin splittings have had only one test against measurement (Sakano et al., arXiv:1205.3005)."}, "notes": ["The bands, and so the gap, were made self-consistent with spin–orbit coupling, with no atom moved.", "The crystal has an inversion, which with time reversal keeps every level twofold, so no band's spins are split.", "Coordinates of k are in the reciprocal axes of the conventional cell."], "caution": "The crystal's structure or ground state is in some doubt; see the notes after the results.", "structure": {"cell": {"a": 7.094, "b": 9.909, "c": 3.187}, "sites": [["Mg", "2a", 0, 0, 0], ["Pt", "2b", 0.5, 0, 0], ["Pt", "4f", 0.25, 0.25, 0.5], ["O", "4j", 0, 0.1482, 0.5], ["O", "8p", 0.2129, 0.3727, 0]], "relaxed_in": "r²SCAN", "starting_structure": "a calculated one from the Materials Project"}, "values": {"r²SCAN_gap_without_the_coupling_eV": 0.54, "r²SCAN_gap_with_the_coupling_eV": 0.5, "valence_top_at": "zone-boundary point k = (0, 1, 0.5)", "conduction_bottom_at": "near k = (0, 0.65, 0.5)", "valence_spin_splitting_meV": 0, "valence_spin_splitting_coefficient_α_eV_Å": 0, "conduction_spin_splitting_meV": 0, "conduction_spin_splitting_coefficient_α_eV_Å": 0}, "ground_state": {"method": "r²SCAN", "program": "dft", "energy_above_hull_meV_per_atom": 0, "magnetic_order": "none"}, "notes_on_the_results": {"notes": ["Without the coupling, neither edge is a threefold level that lies clear of the other bands, so no split-off energy is given.", "The remaining notes are on the crystal's structure and ground state.", "In our tests on compounds of Rh, Ir, Pd, Pt or Au with oxygen or a halogen, so narrow a gap in r²SCAN was typically 45 to 65% narrower than HSE06's, which may itself be too wide."]}, "run_times": {"this_property": ["r²SCAN+SOC single point with band energies (10 atoms, 144 k-points, with a search for the band edges): 63 s on 16 vCPUs (Intel Xeon)."]}}